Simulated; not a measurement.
{"formula": "Y2Rh5AlB2", "space_group": "P4/mbm", "property": "Bader charges", "method": {"name": "r²SCAN, with Bader's analysis of the density", "program": "our DFT code", "known_error": "In our tests on over 100 crystals, our DFT code's and VASP's mean charges of an element differed by 0.01 e in the median, and by about 0.3 e at most, in perchlorates, where our DFT code's match a calculation with all the electrons."}, "notes": ["Sites are numbered by element in the order of the structure's list, and are given only where an element's atoms differ by 0.05 e or more.", "A Bader charge is not an oxidation state: in a salt it's usually smaller, and in an alloy it also counts how the atoms share the space.", "Our own script averages the atoms' charges, and gives any maximum of the density on a bond between two like atoms of a non-metal or metalloid to those atoms.", "Electrons between the atoms, as in an electride, count as an atom's unless the density has a maximum there."], "structure": {"cell": {"a": 9.491, "c": 3.135}, "sites": [["Y", "4g", 0.1761, 0.6761, 0], ["Rh", "2c", 0, 0.5, 0.5], ["Rh", "8j", 0.0693, 0.2195, 0.5], ["Al", "2a", 0, 0, 0], ["B", "4g", 0.3782, 0.8782, 0]], "relaxed_in": "r²SCAN", "starting_structure": "a calculated one from the Alexandria database"}, "values": {"mean_charges_e": {"Y": 1.69, "Rh": -0.91, "Al": 1.54, "B": -0.19}, "charges_of_unlike_sites_e": {"Rh1": -0.56, "Rh2": -1.0}, "mean_basin_volumes_Å3": {"Y": 12.8, "Rh": 18.3, "Al": 8.2, "B": 8.0}}, "ground_state": {"method": "r²SCAN", "program": "our DFT code", "energy_above_hull_meV_per_atom": 0, "magnetic_order": "none"}, "run_times": {"this_property": ["Our DFT code, r²SCAN single point with Bader charges (20 atoms, 324 k-points): 23 s on 16 vCPUs (AMD EPYC)."]}}